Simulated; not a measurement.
{"formula": "La6MnSb2", "space_group": "P-62m", "property": "orbital make-up of the electronic states", "method": {"name": "r²SCAN+rVV10, with Löwdin's projections of the states", "program": "our DFT code", "known_error": "In our tests on 61 crystals, our DFT code and VASP agreed within 0.05 eV on a centre and 1 point on a share nine times in ten, but another choice of orbitals often changes a share by 10 to 60% of itself, and typically moves a centre by 0.1 eV, or by 0.3 for an early metal's d and 0.7 for a metal's p."}, "notes": ["Our DFT code projects the states on free atoms' orbitals, made orthogonal by Löwdin's method, and our own script averages over energy, so counts and shares are approximate.", "A shell's centre is the mean energy of the middle 80% of its filled states, over all its element's atoms, and its marks are the means around their 10% and 90% points. Its count includes its share of the bonds, so a formally empty shell has one too.", "Energies are from the Fermi level, and states are counted down to −12 eV, or −17 for La 5d, Sb 5s and Sb 5p. A shell may have gaps between its marks, so its centre is a mean and needn't be a level. Weight in a distant band can pull a mark far out, and the centre too.", "Densities of states are of both spins, and are converged to about 5%, except beside narrow peaks and in dips. Those at the Fermi level are averaged over about 0.1 eV, so beside a steep edge they take in its tail.", "The rest of the states lies in shells that aren't named, such as most elements' outer s, or in no orbital, as between the atoms. Most metals' empty p shells aren't projected on, so their neighbours' counts and shares take in part of that weight.", "The d shell of La is wide enough to take in part of the neighbours' states, so its weight in the filled states and at the Fermi level can be too high.", "The f shell of La is empty in the free atom, so its count is mixed in from other states, and its weight in the filled states and at the Fermi level depends much on the projection.", "These states are calculated without spin–orbit coupling, which would split Sb 5p.", "The remaining notes are on the crystal's structure and ground state.", "r²SCAN+rVV10 can give a metal moments that are too large, or that the real one lacks, and can choose the wrong order."], "caution": "The crystal's structure or ground state is in some doubt; see the notes after the results.", "structure": {"cell": {"a": 8.626, "c": 4.568}, "sites": [["La", "3f", 0.4146, 0, 0], ["La", "3g", 0.7576, 0, 0.5], ["Mn", "1a", 0, 0, 0], ["Sb", "2d", "1/3", "2/3", 0.5]], "relaxed_in": "r²SCAN+rVV10", "starting_structure": "a calculated one from the Alexandria database"}, "values": {"filled_shells": {"La 5d": {"electrons_per_atom": 2.3, "centre_eV": -1.45, "lower_mark_eV": -4.2, "upper_mark_eV": -0.2}, "La 4f": {"electrons_per_atom": 0.1, "centre_eV": -1.18, "lower_mark_eV": -3.1, "upper_mark_eV": -0.1}, "Mn 3d": {"electrons_per_atom": 5.4, "centre_eV": -3.21, "lower_mark_eV": -3.4, "upper_mark_eV": -1.5}, "Sb 5s": {"electrons_per_atom": 1.5, "centre_eV": -9.32, "lower_mark_eV": -9.5, "upper_mark_eV": -9.0}, "Sb 5p": {"electrons_per_atom": 3.7, "centre_eV": -2.64, "lower_mark_eV": -3.4, "upper_mark_eV": -1.6}}, "states_at_the_fermi_level_per_eV_per_atom": 0.64, "mean_states_per_eV_per_atom_in_ranges_from_the_fermi_level": {"−1.5 to 0 eV": 0.86, "−0.3 to 0 eV": 0.99, "0 to 0.3 eV": 0.73, "0 to 1.5 eV": 1.33}, "shares_at_the_fermi_level_percent": {"La 5d": 70, "La 4f": 7, "Mn 3d": 5, "Sb 5p": 4, "the rest": 14}, "states_at_the_fermi_level_per_eV_per_atom_of_its_element": {"La 5d": 0.67, "La 4f": 0.066, "Mn 3d": 0.27, "Sb 5s": 0.006, "Sb 5p": 0.11}}, "ground_state": {"method": "r²SCAN+rVV10", "program": "our DFT code", "energy_above_hull_meV_per_atom": 33, "magnetic_order": "ferrimagnetic", "kind_of_order_is_decided_in_this_method": false}, "repeats": [{"of": "the analysis of the shells", "report": ["Our own script projected VASP's r²SCAN+rVV10 states of our DFT code's structure on free atoms' orbitals, made orthogonal by Löwdin's method, so counts and shares are approximate.", "Filled states per atom, of the shells that this analysis covers, with their centre, and in brackets their mean energies around the 10% and the 90% mark: La 5d, 2.3 electrons at −1.45 eV (−4.22 to −0.22); La 4f, 0.1 electrons at −1.20 eV (−3.14 to −0.15); Mn 3d, 5.4 electrons at −3.21 eV (−3.41 to −1.48); Sb 5s, 1.5 electrons at −9.33 eV (−9.52 to −8.94); Sb 5p, 3.7 electrons at −2.64 eV (−3.42 to −1.58).", "Energies are from the Fermi level, and states are counted down to −12 eV, or −17 for La 5d, Sb 5s and Sb 5p. A shell may have gaps between its marks, and a little weight in a distant band can pull either one far out. The d shell of La is wide enough to take in part of its neighbours' states, so its count can be too high. The f shell of La is empty in the free atom, so what is counted in it is mixed in from other states, and depends much on the projection."]}, {"of": "the analysis of the Fermi level", "report": ["Our own script projected VASP's r²SCAN+rVV10 states of our DFT code's structure on free atoms' orbitals, made orthogonal by Löwdin's method, so counts and shares are approximate.", "States at the Fermi level, per eV and per atom of each element: La 5d 0.661, La 4f 0.069, Mn 3d 0.264, Sb 5s 0.006 and Sb 5p 0.106. So the states there are 70% La 5d, 7% La 4f, 5% Mn 3d, 4% Sb 5p and 14% in other orbitals. The d shell of La is wide enough to take in part of its neighbours' states, so its share can be too high. The f shell of La is empty in the free atom, so its share depends much on the projection.", "All the states, of both spins, per eV and atom: 0.631 at the Fermi level. Below it they average 0.988 over 0.3 eV and 0.859 over 1.5 eV, and above it 0.740 and 1.308.", "Within 1.5 eV of the Fermi level, and averaged over about 0.1 eV, that density is highest (2.38) at the upper end of that range. It is lowest (0.34) at the lower end of that range."]}], "notes_on_the_results": {"notes": ["Within 1.5 eV of the Fermi level the density of states, per eV and atom and averaged over about 0.1 eV, is highest (2.40) at the upper end of that range. Within 1.5 eV of the Fermi level it is lowest (0.34) at the lower end of that range.", "The remaining notes are on the crystal's structure and ground state.", "The magnetic order is undecided, since the lowest states are too close to rank with confidence."]}, "run_times": {"this_property": ["Our DFT code, r²SCAN+rVV10 single point with density of states (9 atoms, 200 k-points, 1,215-point k-mesh for the density of states, spin-polarised): 2.3 min on 16 vCPUs (Intel Xeon)."]}}